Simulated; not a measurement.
{"formula": "LiTaO3", "space_group": "P-1", "property": "vacancy", "of": {"defect": "Li vacancy", "charge": 0}, "method": {"name": "r²SCAN supercell, relaxed in a fixed cell", "program": "dft", "known_error": "In 25 pure metals the vacancy's energy was 0.3 eV from the measured one on average and up to 1.1 eV off, and five vacancies other than O's in compounds with a gap were 0.2 to 1.1 eV too low; no alloy or metallic compound was checked, and of magnetic compounds only two oxides, whose O vacancies were 0.3 and 0.9 eV too high."}, "notes": ["It is in a supercell of 80 atoms that repeats every 10.5 Å.", "In the compound the chemical potential of Li is at most its element's, and wherever it is lower, the vacancy costs less by as much.", "Only the neutral defect was calculated, though in a crystal with a gap a charged one may cost less.", "The values leave out spin–orbit coupling.", "The remaining notes are on the crystal's structure and ground state.", "In a wide-gap oxide of Ti, V, Nb, Ta, Mo or W, the gap in r²SCAN is typically 0 to 15% below the measured edge of absorption, by our tests."], "caution": "Some of these results are doubtful; see the notes after them.", "structure": {"cell": {"a": 5.082, "b": 5.159, "c": 5.316, "alpha": 77.25, "beta": 64.97, "gamma": 79.41}, "sites": [["Li", "2i", 0.2043, 0.4563, 0.1637], ["Ta", "2i", 0.3287, 0.0209, 0.8138], ["O", "2i", 0.0268, 0.7714, 0.9433], ["O", "2i", 0.3308, 0.1974, 0.4553], ["O", "2i", 0.4552, 0.7588, 0.1064]], "relaxed_in": "r²SCAN", "starting_structure": "a calculated one from the Alexandria database"}, "values": {"formation_energy_with_its_atom_put_in_its_element_eV": 5.65, "the_same_with_no_atom_moved_eV": 6.13, "element_as": "bcc Li (space group Im-3m)", "change_of_net_moment_muB": 1.0}, "ground_state": {"method": "r²SCAN", "program": "dft", "energy_above_hull_meV_per_atom": 63, "magnetic_order": "none"}, "notes_on_the_results": {"notes": ["Relaxing moves the nearest atoms: 5 O by 0.04 to 0.14 Å outwards.", "The crystal's gap in r²SCAN is 4.79 eV, and the vacancy leaves 1.0 empty states in it, about 1.0 eV above the valence band.", "Many real oxides, nitrides and halides trap a hole on one or two anions beside a cation's vacancy, and a functional without exact exchange tends to spread it. So such a vacancy's empty levels may lie much deeper in the gap, and nothing here shows that it is a shallow acceptor.", "A learned potential (PET-OMat) gave DFT its first guess, and found no other low minimum by pushing the atoms around this vacancy.", "The remaining notes are on the crystal's structure and ground state.", "The crystal lies 63 meV per atom above another structure of this formula, a measured one (COD 2101846) in space group R3c."]}, "run_times": {"this_property": ["The learned potential PET-OMat, relaxations of a supercell with a vacancy (79 atoms, 1 defect position): 53 s on 16 vCPUs (Intel Xeon).", "r²SCAN relaxation in a fixed cell, 3 runs (8 k-points): from 25 s (79 atoms, 5 steps) to 2.8 min (79 atoms, spin-polarised, 15 steps) on 16 vCPUs (AMD EPYC), summing to 3.7 min.", "r²SCAN single point, 5 runs (79 atoms, spin-polarised): from 32 s (8 k-points) to 80 s (3×3×3 k-mesh) on 16 vCPUs, summing to 3.9 min.", "r²SCAN single point, 2 runs (10 atoms): 7 s (64 k-points) and 10 s (216 k-points) on 4 vCPUs (Intel Xeon).", "Together these used 2.3 vCPU-hours.", "Its runs, timed or not, include those on the perfect crystal, but not any shared ones behind its element's energy."]}}